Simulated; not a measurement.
{"formula": "Mg2Ni3Sn", "space_group": "R-3m", "property": "Bader charges", "method": {"name": "r²SCAN, with Bader's analysis of the density", "program": "our DFT code", "known_error": "In our tests on over 100 crystals, our DFT code's and VASP's mean charges of an element differed by 0.01 e in the median, and by about 0.3 e at most, in perchlorates, where our DFT code's match a calculation with all the electrons."}, "notes": ["A Bader charge is not an oxidation state: in a salt it's usually smaller, and in an alloy it also counts how the atoms share the space.", "Our own script averages the atoms' charges, and gives any maximum of the density on a bond between two like atoms of a non-metal or metalloid to those atoms.", "Electrons between the atoms, as in an electride, count as an atom's unless the density has a maximum there.", "The values leave out spin–orbit coupling."], "structure": {"cell": {"a": 5.086, "c": 12.048}, "sites": [["Mg", "6c", 0, 0, 0.3799], ["Ni", "9d", 0.5, 0, 0.5], ["Sn", "3a", 0, 0, 0]], "relaxed_in": "r²SCAN", "starting_structure": "a calculated one from the Alexandria database"}, "values": {"mean_charges_e": {"Mg": 1.58, "Ni": -0.87, "Sn": -0.54}, "mean_basin_volumes_Å3": {"Mg": 6.1, "Ni": 18.2, "Sn": 23.2}}, "ground_state": {"method": "r²SCAN", "program": "our DFT code", "energy_above_hull_meV_per_atom": 33, "magnetic_order": "none"}, "notes_on_the_results": {"notes": ["The remaining notes are on the crystal's structure and ground state.", "Another structure of this formula, one from OQMD in space group P6_3/mmc, lies 26 meV per atom below the crystal."]}, "run_times": {"this_property": ["Our DFT code, r²SCAN single point with Bader charges (6 atoms, 1,024 k-points): 42 s on 4 vCPUs (Intel Xeon)."]}}